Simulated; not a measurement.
{"formula": "BiAsTeSe2", "space_group": "R3m", "property": "band gap under pressure", "method": {"name": "r²SCAN+rVV10, from cells of slightly less and more volume with the shape and atoms relaxed, at 0 K", "program": "dft", "known_error": "In our tests of r²SCAN on nine mostly stiff crystals without moments, the gap's dE/d ln V was on average 1.0 eV from the measured one and its dE/dP 7 meV per GPa, though a soft crystal's error per GPa can be many times that."}, "notes": ["Its molecules, chains or layers are only weakly bound to one another, so the modulus, and any slope per GPa, is rough.", "The remaining notes are on the crystal's structure and ground state.", "The ground state's two gaps alone don't show whether spin–orbit coupling has inverted the bands.", "Without spin–orbit coupling, the gap in r²SCAN+rVV10 of a compound of Pb, Bi or Po can be far wider than the real one, as it is in PbTe and Bi₂Te₃.", "With spin–orbit coupling a gap in r²SCAN+rVV10 is usually too narrow, unless the bands are inverted, so it needn't be nearer the real one than the gap without."], "caution": "Some of these results are doubtful; see the notes after them.", "structure": {"cell": {"a": 4.049, "c": 29.335}, "sites": [["Bi", "3a", 0, 0, 0], ["As", "3a", 0, 0, 0.21], ["Te", "3a", 0, 0, 0.8235], ["Se", "3a", 0, 0, 0.3888], ["Se", "3a", 0, 0, 0.601]], "relaxed_in": "r²SCAN+rVV10", "starting_structure": "a calculated one, made by putting other elements into a structure from the Materials Project or the Crystallography Open Database and relaxing it with the learned potential PET-OMat"}, "values": {"gap_slope_with_pressure_meV_per_GPa": -150, "gap_slope_with_log_volume_eV": 4.73, "least_direct_gap_slope_with_log_volume_eV": 4.73, "hydrostatic_bulk_modulus_GPa": 31.6}, "ground_state": {"method": "r²SCAN+rVV10", "program": "dft", "energy_above_hull_meV_per_atom": 10, "band_gap_eV": 0.47, "band_gap_with_spin_orbit_eV": 0.09, "magnetic_order": "none"}, "notes_on_the_results": {"notes": ["With 2% less and more volume (steps of 0.02 in ln V), and the shape and atoms relaxed, the pressure changes by +0.70 and −0.56 GPa, which is a bulk modulus of 31.6 GPa. Each 1% of volume changes a by 0.14% and c by 0.72%.", "The r²SCAN+rVV10 gap changes by −96 meV when squeezed and by +93 meV when stretched, so dE/d ln V is 4.73 eV and dE/dP is −149.8 meV per GPa.", "The gap stays direct, so the least direct gap has nearly the same slope.", "Spin–orbit coupling more than halves the gap in r²SCAN+rVV10, so these values, which leave it out, may be far off."]}, "run_times": {"this_property": ["r²SCAN+rVV10 relaxation in a fixed cell, 4 runs (5 atoms, 338 k-points): from 7 s (1 step) to 18 s (5 steps) on 16 vCPUs (AMD EPYC), summing to 48 s.", "r²SCAN+rVV10 relaxation in a fixed cell (5 atoms, 338 k-points, 4 steps): 33 s on 4 vCPUs (AMD EPYC).", "r²SCAN+rVV10 single point with band energies, 3 runs (5 atoms, 200 k-points): from 10 s to 12 s (both of those: bands at 30 k-points) on 4 vCPUs (AMD EPYC), summing to 34 s.", "Together these used 17 vCPU-minutes."]}}